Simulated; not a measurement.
{"formula": "Sr2Ta2O7", "space_group": "C2/m", "property": "infrared spectrum", "method": {"name": "r²SCAN, from the harmonic vibrations at Γ and the Born charges", "program": "dft", "known_error": "In our tests of r²SCAN on 200 measured infrared and Raman lines of 41 crystals, half of the frequencies were within 1.6% and nine in ten within 7%, soft ones worst, but no intensity was compared with a measurement."}, "notes": ["By symmetry, the optical modes are 8Ag + 7Bg, seen in Raman spectra alone; and 6Au + 9Bu, seen in infrared spectra alone.", "Only a few kinds of bond are examined in naming a mode's motion, so it may also stretch others.", "The lines are at their harmonic, transverse frequencies. Stability away from Γ wasn't calculated. Intensities are areas, averaged over directions and for a mole of the formula as it's written. A relative one has the largest as 100, and is null where symmetry forbids the line. Brackets give the direction of the field that is absorbed. Only the main shares of the kinetic energy are given.", "The values leave out spin–orbit coupling.", "The remaining notes are on the crystal's structure and ground state.", "In a wide-gap oxide of Ti, V, Nb, Ta, Mo or W, the gap in r²SCAN is typically 0 to 15% below the measured edge of absorption, by our tests."], "caution": "Some of these results are doubtful; see the notes after them.", "structure": {"cell": {"a": 6.824, "b": 10.348, "c": 5.676, "beta": 101.97}, "sites": [["Sr", "4g", 0, 0.3138, 0], ["Ta", "4i", 0.2509, 0, 0.3928], ["O", "2c", 0, 0, 0.5], ["O", "4i", 0.4347, 0, 0.6979], ["O", "8j", 0.2231, 0.1491, 0.213]], "relaxed_in": "r²SCAN", "starting_structure": "a calculated one from the Alexandria database"}, "values": {"infrared_active_lines": 15, "strongest_line_cm-1": 726, "its_intensity_km_per_mol": 2236, "total_intensity_km_per_mol": 9245, "highest_polar_longitudinal_frequency_cm-1": 918, "lines": [{"frequency_cm-1": 75, "symmetry": "Bg", "relative_intensity": null, "raman_active": true, "kinetic_energy": "Ta 50%, O 45%", "motion": "turns Ta₂O₇ groups"}, {"frequency_cm-1": 112, "symmetry": "Bu (⊥ b)", "relative_intensity": 5, "raman_active": false, "kinetic_energy": "Sr 55%, Ta 37%"}, {"frequency_cm-1": 113, "symmetry": "Bg", "relative_intensity": null, "raman_active": true, "kinetic_energy": "Sr 90%"}, {"frequency_cm-1": 127, "symmetry": "Ag", "relative_intensity": null, "raman_active": true, "kinetic_energy": "Ta 43%, Sr 41%, O 15%"}, {"frequency_cm-1": 142, "symmetry": "Au (∥ b)", "relative_intensity": 4, "raman_active": false, "kinetic_energy": "O 70%, Sr 27%", "motion": "bends Ta₂O₇ groups"}, {"frequency_cm-1": 155, "symmetry": "Bu (⊥ b)", "relative_intensity": 14, "raman_active": false, "kinetic_energy": "O 45%, Sr 39%, Ta 16%"}, {"frequency_cm-1": 155, "symmetry": "Au (∥ b)", "relative_intensity": 2, "raman_active": false, "kinetic_energy": "O 62%, Sr 26%", "motion": "bends Ta₂O₇ groups"}, {"frequency_cm-1": 162, "symmetry": "Bg", "relative_intensity": null, "raman_active": true, "kinetic_energy": "Sr 54%, O 34%"}, {"frequency_cm-1": 170, "symmetry": "Ag", "relative_intensity": null, "raman_active": true, "kinetic_energy": "Ta 51%, Sr 40%"}, {"frequency_cm-1": 199, "symmetry": "Bu (⊥ b)", "relative_intensity": 26, "raman_active": false, "kinetic_energy": "O 57%, Sr 37%"}, {"frequency_cm-1": 210, "symmetry": "Ag", "relative_intensity": null, "raman_active": true, "kinetic_energy": "Ta 76%, Sr 16%", "motion": "stretches Ta–O symmetrically"}, {"frequency_cm-1": 221, "symmetry": "Au (∥ b)", "relative_intensity": 3, "raman_active": false, "kinetic_energy": "O 72%, Sr 20%", "motion": "bends Ta₂O₇ groups"}, {"frequency_cm-1": 227, "symmetry": "Bg", "relative_intensity": null, "raman_active": true, "kinetic_energy": "Sr 49%, O 26%, Ta 25%"}, {"frequency_cm-1": 250, "symmetry": "Bu (⊥ b)", "relative_intensity": 12, "raman_active": false, "kinetic_energy": "O 93%", "motion": "bends Ta₂O₇ groups"}, {"frequency_cm-1": 276, "symmetry": "Bu (⊥ b)", "relative_intensity": 39, "raman_active": false, "kinetic_energy": "O 83%", "motion": "bends Ta₂O₇ groups"}, {"frequency_cm-1": 281, "symmetry": "Bg", "relative_intensity": null, "raman_active": true, "kinetic_energy": "O 99%", "motion": "bends Ta₂O₇ groups"}, {"frequency_cm-1": 286, "symmetry": "Ag", "relative_intensity": null, "raman_active": true, "kinetic_energy": "O 89%", "motion": "bends Ta₂O₇ groups"}, {"frequency_cm-1": 338, "symmetry": "Ag", "relative_intensity": null, "raman_active": true, "kinetic_energy": "O 93%", "motion": "bends Ta₂O₇ groups"}, {"frequency_cm-1": 340, "symmetry": "Au (∥ b)", "relative_intensity": 4, "raman_active": false, "kinetic_energy": "O 92%", "motion": "bends Ta₂O₇ groups"}, {"frequency_cm-1": 365, "symmetry": "Bg", "relative_intensity": null, "raman_active": true, "kinetic_energy": "O 97%", "motion": "bends Ta₂O₇ groups"}, {"frequency_cm-1": 381, "symmetry": "Bu (⊥ b)", "relative_intensity": 14, "raman_active": false, "kinetic_energy": "O 95%", "motion": "bends Ta₂O₇ groups"}, {"frequency_cm-1": 446, "symmetry": "Au (∥ b)", "relative_intensity": 2, "raman_active": false, "kinetic_energy": "O 98%", "motion": "bends Ta₂O₇ groups"}, {"frequency_cm-1": 447, "symmetry": "Ag", "relative_intensity": null, "raman_active": true, "kinetic_energy": "O 95%", "motion": "bends Ta₂O₇ groups"}, {"frequency_cm-1": 621, "symmetry": "Bu (⊥ b)", "relative_intensity": 80, "raman_active": false, "kinetic_energy": "O 92%", "motion": "stretches Ta–O antisymmetrically"}, {"frequency_cm-1": 671, "symmetry": "Ag", "relative_intensity": null, "raman_active": true, "kinetic_energy": "O 92%", "motion": "stretches Ta–O antisymmetrically"}, {"frequency_cm-1": 698, "symmetry": "Bu (⊥ b)", "relative_intensity": 95, "raman_active": false, "kinetic_energy": "O 92%", "motion": "stretches Ta–O antisymmetrically"}, {"frequency_cm-1": 726, "symmetry": "Au (∥ b)", "relative_intensity": 100, "raman_active": false, "kinetic_energy": "O 89%", "motion": "stretches Ta–O antisymmetrically"}, {"frequency_cm-1": 740, "symmetry": "Bg", "relative_intensity": null, "raman_active": true, "kinetic_energy": "O 89%", "motion": "stretches Ta–O antisymmetrically"}, {"frequency_cm-1": 855, "symmetry": "Ag", "relative_intensity": null, "raman_active": true, "kinetic_energy": "O 98%", "motion": "stretches Ta–O"}, {"frequency_cm-1": 889, "symmetry": "Bu (⊥ b)", "relative_intensity": 14, "raman_active": false, "kinetic_energy": "O 100%", "motion": "stretches Ta–O"}]}, "ground_state": {"method": "r²SCAN", "program": "dft", "energy_above_hull_meV_per_atom": 109, "magnetic_order": "none"}, "notes_on_the_results": {"notes": ["The second strongest line, at 698 cm⁻¹, is 95% as strong as the strongest, so a small error could make them change places.", "The Born charges, as means over directions and each element's atoms, are 2.61 for Sr, 4.69 for Ta and −2.09 for O. A line's dipole needn't follow from the mean Born charges, since their principal values run from 3.92 to 6.15 for Ta and from −6.06 to −0.71 for O.", "The remaining notes are on the crystal's structure and ground state.", "The crystal lies 109 meV per atom above another structure of this formula, one from the Materials Project in space group Cmc2_1."]}, "run_times": {"this_property": ["r²SCAN DFPT Γ-point phonons, permittivity and Born charges with their ground state (11 atoms, 48 k-points, further k-points of its own for the field's response): 22 s on 16 vCPUs (AMD EPYC)."]}}